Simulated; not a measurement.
{"formula": "CsAg2BrCl2", "space_group": "P2_1/m", "property": "band gap", "method": {"name": "HSE06, without phonons or spin–orbit coupling, but for the values that name the coupling", "program": "dft", "known_error": "In our tests on 80 compounds of Cu or Ag, HSE06 missed the measured gap by 0.35 eV on average, and was usually too narrow."}, "values": {"band_gap_eV": 3.3, "gap_type": "direct", "valence_top_at": "Γ", "conduction_bottom_at": "Γ", "least_direct_gap_eV": 3.3, "band_gap_with_spin_orbit_eV": 3.26}, "structure": {"cell": {"a": 7.719, "b": 5.895, "c": 7.918, "beta": 106.49}, "sites": [["Cs", "2e", 0.1469, 0.25, 0.3121], ["Ag", "4f", 0.4016, 0.0034, 0.8133], ["Br", "2e", 0.7125, 0.25, 0.9292], ["Cl", "2e", 0.1106, 0.25, 0.7457], ["Cl", "2e", 0.6229, 0.25, 0.4506]], "relaxed_in": "r²SCAN+rVV10", "starting_structure": "a calculated one from the Alexandria database"}, "ground_state": {"method": "r²SCAN+rVV10", "program": "dft", "energy_above_hull_meV_per_atom": 27, "band_gap_eV": 2.42, "magnetic_order": "none"}, "notes_on_the_results": {"notes": ["The gap with spin–orbit coupling is HSE06's, less the 0.04 eV that the coupling takes from the gap in r²SCAN on this structure."]}, "run_times": {"this_property": ["HSE06 single point with band energies (12 atoms, 24 k-points, bands at 4 k-points): 32 s on 16 vCPUs (Intel Xeon).", "r²SCAN single point, 2 runs (12 atoms): 19 s (24 k-points) and 28 s (120 k-points) on 4 vCPUs (Intel Xeon).", "r²SCAN single point with band energies (12 atoms, 24 k-points, bands at 91 k-points): 17 s on 16 vCPUs (Intel Xeon).", "r²SCAN single point with band energies (12 atoms, 24 k-points, bands at 10 k-points): 17 s on 4 vCPUs (Intel Xeon).", "r²SCAN+SOC single point with band energies (12 atoms, 24 k-points, with a search for the band edges over many further k-points): 16 s on 16 vCPUs (Intel Xeon).", "Together these used 22 vCPU-minutes.", "Of these, the runs added for a study of the band edges with spin–orbit coupling (methods run: r²SCAN, r²SCAN+SOC) used 13 vCPU-minutes.", "A calculation may also rest on runs that weren't added for it."]}}